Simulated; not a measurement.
{"formula": "Rb3CeY2S6", "space_group": "C2/m", "property": "orbital make-up of the electronic states", "method": {"name": "r²SCAN+rVV10, with Löwdin's projections of the states", "program": "our DFT code", "known_error": "In our tests on 61 crystals, our DFT code and VASP agreed within 0.05 eV on a centre and 1 point on a share nine times in ten, but another choice of orbitals often changes a share by 10 to 60% of itself, and typically moves a centre by 0.1 eV, or by 0.3 for an early metal's d and 0.7 for a metal's p."}, "notes": ["Our DFT code projects the states on free atoms' orbitals, made orthogonal by Löwdin's method, and our own script averages over energy, so counts and shares are approximate.", "A shell's centre is the mean energy of the middle 80% of its filled states, over all its element's atoms, and its marks are the means around their 10% and 90% points. Its count includes its share of the bonds, so a formally empty shell has one too.", "Energies are from the valence-band top, and states are counted down to −12 eV, or −17 for Rb 4p, Ce 5d, Y 4d and S 3p. A shell may have gaps between its marks, so its centre is a mean and needn't be a level. Weight in a distant band can pull a mark far out, and the centre too.", "The shares of the highest filled and the lowest empty state are means over any states that are degenerate with them. Those within 0.3 eV can differ, since a flatter band nearby can outweigh that state.", "The rest of the states lies in shells that aren't named, such as most elements' outer s, or in no orbital, as between the atoms. Most metals' empty p shells aren't projected on, so their neighbours' counts and shares take in part of that weight.", "The d shells of Ce and Y are wide enough to take in part of the neighbours' states, so their weight in the filled states can be too high.", "These states are calculated without spin–orbit coupling, which would split Ce 4f and Rb 4p.", "The remaining notes are on the crystal's structure and ground state.", "r²SCAN leaves the 4f electron of trivalent Ce at the Fermi level, which can make an insulator a metal. A partly filled 4f shell has several states in r²SCAN, and a calculation can end in one that is up to 0.1 eV per atom above the lowest.", "Beside the open 4f shell of trivalent Ce, Eu or Yb, the gap in r²SCAN+rVV10 usually opens at the 4f levels, and was 4 to 8 times too narrow in our tests on five oxides.", "r²SCAN+rVV10 can choose the wrong magnetic order, or give one to a crystal that really has none."], "caution": "The crystal's structure or ground state is in some doubt; see the notes after the results.", "structure": {"cell": {"a": 7.125, "b": 12.339, "c": 7.967, "beta": 107.36}, "sites": [["Rb", "2a", 0, 0, 0], ["Rb", "4g", 0, 0.3354, 0], ["Ce", "2d", 0, 0.5, 0.5], ["Y", "4h", 0, 0.1669, 0.5], ["S", "4i", 0.2222, 0, 0.6951], ["S", "8j", 0.2369, 0.3286, 0.6959]], "relaxed_in": "r²SCAN+rVV10", "starting_structure": "a calculated one from the Alexandria database"}, "values": {"filled_shells": {"Rb 4p": {"electrons_per_atom": 6.0, "centre_eV": -11.95, "lower_mark_eV": -12.6, "upper_mark_eV": -11.7}, "Ce 5d": {"electrons_per_atom": 1.7, "centre_eV": null, "lower_mark_eV": null, "upper_mark_eV": -2.9}, "Ce 4f": {"electrons_per_atom": 1.2, "centre_eV": -0.3, "lower_mark_eV": -2.6, "upper_mark_eV": 0.0}, "Y 4d": {"electrons_per_atom": 1.7, "centre_eV": null, "lower_mark_eV": null, "upper_mark_eV": -2.9}, "S 3p": {"electrons_per_atom": 4.9, "centre_eV": -3.2, "lower_mark_eV": -4.2, "upper_mark_eV": -2.4}}, "shares_within_0.3_eV_of_the_valence_band_top_percent": {"Ce 4f": 99}, "shares_within_0.3_eV_of_the_conduction_band_bottom_percent": {"Ce 4f": 48, "Y 4d": 26, "Ce 5d": 11, "S 3p": 4, "the rest": 11}, "shares_of_the_highest_filled_state_percent": {"Ce 4f": 100}, "shares_of_the_lowest_empty_state_percent": {"Y 4d": 45, "Ce 5d": 27, "S 3p": 6, "the rest": 22}, "other_spins_edge_below_the_valence_band_top_eV": 1.97, "other_spins_edge_above_the_conduction_band_bottom_eV": 0.06, "top_and_bottom_have_opposite_spins": false}, "ground_state": {"method": "r²SCAN+rVV10", "program": "our DFT code", "energy_above_hull_meV_per_atom": 4, "magnetic_order": "ferromagnetic", "kind_of_order_is_decided_in_this_method": false}, "notes_on_the_results": {"notes": ["Part of Ce 5d lies far down, among the s bands, which pull its lower mark down to −13.0 eV, and can pull its centre too, which comes out at −4.66 eV, so neither is given as a value.", "Part of Y 4d lies far down, among the s bands, which pull its lower mark down to −12.8 eV, and can pull its centre too, which comes out at −4.48 eV, so neither is given as a value.", "The highest energy at which Rb 4p holds most of the states is −11.44 eV, and the next band begins 6.65 eV above that.", "The remaining notes are on the crystal's structure and ground state.", "The magnetic order is undecided, since the lowest states are too close to rank with confidence. The spins lie 7.1 Å or more apart and hardly couple, so they would be paramagnetic at all but the lowest temperatures."]}, "run_times": {"this_property": ["Our DFT code, r²SCAN+rVV10 single point with density of states (12 atoms, 100 k-points, 800-point k-mesh for the density of states, spin-polarised): 2.9 min on 16 vCPUs (Intel Xeon)."]}}